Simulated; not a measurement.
{"formula": "LaNiSi2", "space_group": "Cmcm", "property": "orbital make-up of the electronic states", "method": {"name": "r²SCAN, with Löwdin's projections of the states", "program": "our DFT code", "known_error": "In our tests on 61 crystals, our DFT code and VASP agreed within 0.05 eV on a centre and 1 point on a share nine times in ten, but another choice of orbitals often changes a share by 10 to 60% of itself, and typically moves a centre by 0.1 eV, or by 0.3 for an early metal's d and 0.7 for a metal's p."}, "notes": ["Our DFT code projects the states on free atoms' orbitals, made orthogonal by Löwdin's method, and our own script averages over energy, so counts and shares are approximate.", "A shell's centre is the mean energy of the middle 80% of its filled states, over all its element's atoms, and its marks are the means around their 10% and 90% points. Its count includes its share of the bonds, so a formally empty shell has one too.", "Energies are from the Fermi level, and states are counted down to −12 eV, or −17 for La 5d and Si 3p. A shell may have gaps between its marks, so its centre is a mean and needn't be a level. Weight in a distant band can pull a mark far out, and the centre too.", "Densities of states are of both spins, and are converged to about 5%, except beside narrow peaks and in dips. Those at the Fermi level are averaged over about 0.1 eV, so beside a steep edge they take in its tail.", "The rest of the states lies in shells that aren't named, such as most elements' outer s, or in no orbital, as between the atoms. Most metals' empty p shells aren't projected on, so their neighbours' counts and shares take in part of that weight.", "The d shell of La is wide enough to take in part of the neighbours' states, so its weight in the filled states and at the Fermi level can be too high.", "The f shell of La is empty in the free atom, so its count is mixed in from other states, and its weight in the filled states and at the Fermi level depends much on the projection."], "structure": {"cell": {"a": 4.229, "b": 16.628, "c": 4.095}, "sites": [["La", "4c", 0, 0.108, 0.25], ["Ni", "4c", 0, 0.3178, 0.25], ["Si", "4c", 0, 0.4591, 0.25], ["Si", "4c", 0, 0.75, 0.25]], "relaxed_in": "r²SCAN", "starting_structure": "a calculated one from the Materials Project"}, "values": {"filled_shells": {"La 5d": {"electrons_per_atom": 2.4, "centre_eV": -2.79, "lower_mark_eV": -8.2, "upper_mark_eV": -0.5}, "La 4f": {"electrons_per_atom": 0.2, "centre_eV": -1.92, "lower_mark_eV": -5.6, "upper_mark_eV": -0.2}, "Ni 3d": {"electrons_per_atom": 8.8, "centre_eV": -2.33, "lower_mark_eV": -3.7, "upper_mark_eV": -1.1}, "Si 3p": {"electrons_per_atom": 2.9, "centre_eV": -3.27, "lower_mark_eV": -8.3, "upper_mark_eV": -0.8}}, "states_at_the_fermi_level_per_eV_per_atom": 0.41, "mean_states_per_eV_per_atom_in_ranges_from_the_fermi_level": {"−1.5 to 0 eV": 0.65, "−0.3 to 0 eV": 0.44, "0 to 0.3 eV": 0.37, "0 to 1.5 eV": 0.34}, "shares_at_the_fermi_level_percent": {"La 5d": 30, "Si 3p": 29, "Ni 3d": 25, "La 4f": 5, "the rest": 11}, "states_at_the_fermi_level_per_eV_per_atom_of_its_element": {"La 5d": 0.5, "La 4f": 0.083, "Ni 3d": 0.4, "Si 3p": 0.24}}, "ground_state": {"method": "r²SCAN", "program": "our DFT code", "energy_above_hull_meV_per_atom": 0, "magnetic_order": "none"}, "notes_on_the_results": {"notes": ["Within 1.5 eV of the Fermi level the density of states, per eV and atom and averaged over about 0.1 eV, is highest (0.94) at the lower end of that range. Within 1.5 eV of the Fermi level it is lowest (0.23) at +0.50 eV."]}, "run_times": {"this_property": ["Our DFT code, r²SCAN single point with density of states (8 atoms, 9×9×9 k-mesh, 16×16×16 k-mesh for the density of states): 37 s on 16 vCPUs (Intel Xeon)."]}}